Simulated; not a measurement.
{"title": "Selective deposition: Ru(tmm)(CO)₃ [tricarbonyl(trimethylenemethane)ruthenium] on a layer of the inhibitor EtOH [ethanol] on amorphous TiO₂ with 4.1 OH per nm²", "layer": {"each_molecule_binds_by": "EtOH + OH* → C₂H₅O* + H₂O", "molecules_in_the_full_cell": 6, "molecules_per_nm2": 4.1, "note": "The layer is taken as given here, whether or not it would form and last at a process's temperature."}, "notation": "A star marks what is bound to the surface, and an inhibitor's group is written as its formula in square brackets.", "series": [{"series": "Selective deposition: Ru(tmm)(CO)₃ [tricarbonyl(trimethylenemethane)ruthenium] on a layer of EtOH [ethanol] on each surface", "what_changes": "the surface"}, {"series": "Selective deposition: each precursor on a layer of EtOH [ethanol] on amorphous TiO₂ with 4.1 OH per nm²", "what_changes": "the precursor"}, {"series": "Selective deposition: Ru(tmm)(CO)₃ [tricarbonyl(trimethylenemethane)ruthenium] on a layer of each inhibitor on amorphous TiO₂ with 4.1 OH per nm²", "what_changes": "the inhibitor"}], "method": {"slab": "The slab is a free film of fixed area, which a learned potential quenched from the melt and r²SCAN+rVV10 relaxed. Its lower part is held, and its back is bare. r²SCAN+rVV10 chose the places of three split water molecules on top, and found none of the potential's annealed forms lower. Learned potentials proposed the layer's packing. For this record DFT relaxed all but the 47 held atoms of the slab's 153 (Ti₃₆C₁₂H₃₀O₇₅), in a periodic cell of 13.00 by 13.00 Å at 120° (1.46 nm²) that is 30 Å high. Those atoms and that height are the full layer's.", "dft": "Plane-wave PAW DFT, with a cutoff of 540 eV (around which the plane waves fade out), the Γ point alone, Gaussian smearing of 0.01 eV and a dipole correction. Each gas is one molecule in a box, at the same cutoff. Structures were converged on r²SCAN+rVV10's own forces, to 0.05 eV/Å, or at worst 0.1, unless a doubt says otherwise, by our optimiser, in which a learned potential only chooses the next point. Each energy is then a single point with a search for lower electronic states, magnetic ones included. The values in HSE06-D3(BJ), optB88-vdW, rev-vdW-DF2 and ωB97M-V are such single points on r²SCAN+rVV10's structures, and not those methods' own minima or saddles.", "search": "The structures were proposed by the potential PET-MAD (PET-MAD-S 1.6, learned from r²SCAN without spin), with D3(BJ) added. For binding, the whole precursor was dropped on the layer from up to 32 starts, and the lowest were briefly annealed with the layer. A reaction's own start counts as bound too, unless the potential's way in to it has a hump that would hinder it. A lower start behind such a hump is noted, or listed as a reaction if it binds by over 1.8 eV. Each search's energies count from the lowest, in DFT, of a few forms of the layer alone, among them any lower one that it had itself made. These reactions were searched, unless a note says otherwise: the sort that is fastest on the clean face and up to two others, at the roomiest places that the layer leaves, and the likeliest of a few sorts of attack on the inhibitor. For each, the precursor was lowered into the layer from up to 32 starts, held with its bonds half made, and annealed. The lowest structures were climbed to saddles, or scanned along those bonds. Where the top was low, the precursor was also drawn back out by stages, to look for a higher point on its way in. DFT then converged the best path's top and its products, but didn't follow the path between them. A saddle has a negative curvature in DFT along the reacting bonds, and may have soft unstable motions besides. Where none was reached, the top is a structure that springs held, without the springs' energy, which can lie above or below the true saddle. Where the way in has a top too, the values are for the one whose free energy at 500 K is estimated to be higher, and each rate takes whichever is higher by its own method and temperature. A second learned potential also annealed some of the best structures, and its structure is used where DFT found that clearly lower. Where that had lowered a saddle much, its products were also relaxed from there, and are given if they're clearly lower. A lower pose or path, or another reaction altogether, may exist.", "states": "All of these are r²SCAN+rVV10's, unless a key names another method. An atom's number is its place in the cell, and a bonded neighbour is any atom within about 1.3 times the sum of the covalent radii, which at a saddle can be a mere contact. Energies count from the surface before the step, with any arriving gas far away. A slab's gap and edges are those of the whole thin slab at its k-points, surface states and underside included, so they aren't the material's own. The dipole is the whole cell's, and is positive where its positive end is on top. The room above a site is the mean distance to the inhibitors' nearest heavy atom from points 1.5, 3 and 4.5 Å above it, each counted up to 6 Å. Positions are those of the precursor and the atoms that hold it, with the vacuum along +z.", "rates": "Rates are by transition-state theory, from each named method's energies on r²SCAN+rVV10's structures, with a value for each temperature. The spread is the range of the methods' logarithms. rev-vdW-DF2 and optB88-vdW are close kin, so their agreement shows little. Gases are ideal, with their translation, rigid rotation, symmetry number and spin. Calculated vibrations are r²SCAN+rVV10's harmonic ones, of the whole molecule and of the surface's light atoms that it engages. A small imaginary one counts as real, and any under 50 cm⁻¹ is raised to that. Estimated vibrations come from a rule of ours, which turns a gas's rigid motions into soft vibrations and is fitted to calculated ones, so their prefactors are only typical ones. On 919 calculated states, most of them outside that fit, it misses the free energy's thermal part by 12% on average (about 13-fold in a rate at 280 °C), and by far more with bulky ligands, so it's shifted to match a like calculated state where there is one. For a bulky precursor that is bonded or reacting on an insulator's layer, that shift instead comes from fits of ours to how tightly its structure is held, made on about 4,000 calculated states. With each face left out in turn, they miss those states' thermal part by 5% on average (about threefold in a rate at 250 °C). They're less sure in the most crowded states, and at a top that is no saddle. Every site is taken to cover 0.2 nm², to match the calculated one, to ignore its neighbours and to trap each molecule that strikes it while it's empty. Desorption follows from that by detailed balance. “At once” marks a constant over kT/h, about 10¹³ s⁻¹, where this theory fails and no spread is given. A reaction's rate is how fast an unreacted site is converted for good, if that were its only reaction. A product can fall back until its by-product leaves, or until a further step uses it up, which is assumed to take a second. Only the time that a site spends unreacted is counted, so a rate can exceed that step's. The rate includes the wait for a molecule, so it can't exceed the collisions, and methods that all reach that limit may still differ on the barrier. Tunnelling, other conformers and a weakly bound molecule's free gliding are left out, so the spread isn't the whole error. These are single steps on an ideal face, and not rates of growth."}, "known_errors": ["This method's transition states missed our check against measurements: r²SCAN+rVV10 put 18 of 19, mostly of small molecules on silicon and metals, lower against the gas than experiments do, and was off by 0.38 eV on average (76% of their mean size, or 3.7 decades in a rate at 250 °C), and rev-vdW-DF2 by 0.30 eV (59%). A second check judged r²SCAN+rVV10's mean errors by pass marks that we fixed beforehand. Its measurements are mostly of small molecules, and its desorptions mostly of weakly bound ones, near 200 K. The 55 free-energy barriers to desorption from metals were 22% off, mostly too high, which passes, but is no better than guessing one value for all (rev-vdW-DF2 was 30% off, mostly too low, and misses). Without Au and Ag r²SCAN+rVV10's error is 32%, which would miss. The 31 on bare oxides and graphite were 18% off, which passes (rev-vdW-DF2 was 29% off, and misses). The 20 prefactors of desorption were 1.5 decades off, mostly too high, which only just passes, but is no better than guessing one value for all. The 16 free-energy barriers to a first reaction on metals were 26% off, mostly too low, which misses (rev-vdW-DF2 was 26% off, mostly too low, and misses). The 14 free-energy barriers to a layer's decomposition on metals were 51% off, mostly too high, which misses, and is no better than guessing one value for all (rev-vdW-DF2 was 50% off, and misses). The worst was four times too high, in a perfect layer that left its fragments no free site, and 3 more layers gave no value. The 10 chances that a precursor reacts at a collision were 4.2 decades off, too high in 8, which misses, and is no better than guessing one value for all (rev-vdW-DF2 was 4.0 decades off, too high in 8, and misses). About half of those references are our estimates from the dose that saturates a face, whereas the calculation is for its best site. The 12 chances that H₂ or CH₄ reacts at a collision with a metal were 1.6 decades off, too high in 12, which passes (rev-vdW-DF2 was 1.0 decades off, too high in 10, and passes). The 43 full layers' densities were 27% off, which misses. On metals the outcome was right for 42 of 43 molecules that react on heating, and 18 of 27 that leave whole, which misses. Another 5 of its slowest cases hadn't ended. No rate was checked for a precursor of Mo, Ru or Hf, on a native oxide, or for any precursor on a layer.", "The layer is one packing in a small periodic cell, on an ideal slab, and a missing molecule repeats in every cell. A real layer has a range of gaps, and boundaries and dirt, and can spread aside to make room. A co-reactant can also change it, as by hydrolysing a silane's remaining ligands. So these numbers don't say whether a real film grows. No barrier in a layer has been checked against a measurement.", "Forty cases on layers were searched again, from another seed and with twice the effort. In r²SCAN+rVV10, 76 bound states moved by 0.06 eV on average (5% of the binding), and three were lower by 0.2 to 0.9 eV. 126 reactions' tops moved by 0.15 eV (13% of their mean distance from the gas's level): 12 were lower by 0.2 to 1.3 eV, and 14 higher by 0.2 to 1.0. So the fastest rate at 250 °C moved over a hundredfold on 17 of 75 faces. Both searches share their potentials and their rules for sites, and can miss the same path.", "Outside the rates, energies are electronic ones, extrapolated to no smearing, with no zero-point, thermal or entropy terms and no spin–orbit coupling. They hold for this slab and coverage, and the slab's size wasn't varied for this case.", "These are calculated steps on ideal slabs, and no forecast of whether or where a film grows, even where the methods agree. A rule that we built on such steps called 22 of 50 published cases of selective deposition rightly (44%), where always saying “no selectivity” gets 25."], "on_the_full_layer": {"the_layer_alone": {"room_above_the_roomiest_site_Å": 3.4, "gap_eV": {"r²SCAN+rVV10": 2.99, "HSE06-D3(BJ)": 4.15}, "band_edges_from_the_vacuum_eV": {"r²SCAN+rVV10": {"highest_filled": -6.23, "lowest_empty": -3.24}, "HSE06-D3(BJ)": {"highest_filled": -6.96, "lowest_empty": -2.81}}, "dipole_e_Å": 1.33}, "binding": {"value": {"quantity": "adsorption energy of the whole precursor, which is negative where it binds", "eV": {"r²SCAN+rVV10": -0.7, "HSE06-D3(BJ)": -0.77, "optB88-vdW": -0.85, "rev-vdW-DF2": -0.6, "ωB97M-V": -0.75}, "agreement": "The slab's 5 methods with dispersion agree on the sign, and span 0.25 eV, or 36% of r²SCAN+rVV10's value."}, "held_by": "no bond or hydrogen bond, going by distances", "shortest_distances_Å": {"its H to the face's Ti": 2.96}, "height_of_its_Ru_above_the_undisturbed_layer's_highest_heavy_atom_Å": 1.2, "bader_charge_of_the_bound_molecule_e": -0.01}, "reactions": [{"sort": "loss of its CO to the gas", "equation": "Ru(tmm)(CO)₃ → Ru(tmm)(CO)₂* + CO", "outcome": "DFT converged a saddle, which in the learned potential leads from the whole precursor to the products. On the way in between the inhibitors, the potential found no hump that lay above both its own top of the reaction and a level 1.1 eV under the gas.", "values": [{"quantity": "energy of the saddle, from the layer and the gas apart", "eV": {"r²SCAN+rVV10": 1.35, "HSE06-D3(BJ)": 1.31, "optB88-vdW": 1.14, "rev-vdW-DF2": 1.52, "ωB97M-V": 1.12}, "agreement": "The slab's 5 methods with dispersion agree on the sign, and span 0.40 eV, or 30% of r²SCAN+rVV10's value."}, {"quantity": "barrier, from the bound precursor to the saddle", "eV": {"r²SCAN+rVV10": 2.05, "HSE06-D3(BJ)": 2.08, "optB88-vdW": 1.99, "rev-vdW-DF2": 2.12, "ωB97M-V": 1.87}, "agreement": "The slab's 5 methods with dispersion span 0.25 eV, or 12% of r²SCAN+rVV10's value."}, {"quantity": "that top less the same reaction's on the clean face, each from its own reactants apart, in its own cell and at its own best site, which needn't be the same one", "eV": {"r²SCAN+rVV10": 0.37, "HSE06-D3(BJ)": 0.51, "optB88-vdW": 0.42, "rev-vdW-DF2": 0.46}, "agreement": "The slab's 4 methods with dispersion agree on the sign, and span 0.14 eV, or 38% of r²SCAN+rVV10's value."}, {"quantity": "reaction energy with all the products on the surface, from the layer and the gas apart", "eV": {"r²SCAN+rVV10": 0.69, "HSE06-D3(BJ)": 0.58, "optB88-vdW": 0.46, "rev-vdW-DF2": 0.84, "ωB97M-V": 0.42}, "agreement": "The slab's 5 methods with dispersion agree on the sign, and span 0.42 eV, or 61% of r²SCAN+rVV10's value."}, {"quantity": "reaction energy with its last product in the gas, from the layer and the gas apart", "eV": {"r²SCAN+rVV10": 0.89, "HSE06-D3(BJ)": 0.78, "optB88-vdW": 0.7, "rev-vdW-DF2": 1.0, "ωB97M-V": 0.63}, "agreement": "The slab's 5 methods with dispersion agree on the sign, and span 0.37 eV, or 42% of r²SCAN+rVV10's value."}], "states": [{"state": "the reaction's top", "energy_eV": 1.35, "lengths_Å": {"Ru154–O84": 2.66, "Ru154–C167": 2.98}, "height_of_its_Ru_above_the_undisturbed_layer's_highest_heavy_atom_Å": -0.1, "bonded_neighbours_Å": {"O84": "Ti49 1.79, Ti80 1.93", "Ru154": "C169 1.87, C165 1.89, C156 2.07, C157 2.13, C158 2.24, C155 2.30", "C167": "O168 1.13"}, "bader_charges_e": {"O84": -1.11, "Ru154": 0.88, "C167": 1.18}, "gap_eV": {"r²SCAN+rVV10": 2.0, "HSE06-D3(BJ)": 2.94}, "dipole_e_Å": 0.98}, {"state": "the products on the surface", "energy_eV": 0.69, "lengths_Å": {"Ru154–O84": 2.22, "Ru154–C167": 5.92}, "height_of_its_Ru_above_the_undisturbed_layer's_highest_heavy_atom_Å": -0.6, "bonded_neighbours_Å": {"O84": "Ti49 1.79, Ti80 1.95, Ru154 2.22", "Ru154": "C165 1.87, C169 1.89, C156 2.07, C157 2.16, C155 2.25, C158 2.27, O84 2.22", "C167": "O168 1.13"}, "bader_charges_e": {"O84": -1.13, "Ru154": 0.92, "C167": 1.21}, "gap_eV": {"r²SCAN+rVV10": 1.92, "HSE06-D3(BJ)": 2.81}, "dipole_e_Å": 0.94}, {"state": "the surface without what leaves", "energy_eV": 0.89, "lengths_Å": {"Ru154–O84": 2.22}, "height_of_its_Ru_above_the_undisturbed_layer's_highest_heavy_atom_Å": -0.6, "bonded_neighbours_Å": {"O84": "Ti49 1.79, Ti80 1.96, Ru154 2.22", "Ru154": "C165 1.87, C169 1.89, C156 2.07, C157 2.16, C155 2.24, C158 2.27, O84 2.22"}, "bader_charges_e": {"O84": -1.13, "Ru154": 0.92}, "gap_eV": {"r²SCAN+rVV10": 1.95, "HSE06-D3(BJ)": 2.84}, "dipole_e_Å": 0.97}]}, {"sort": "an attack at a lone pair of the inhibitor's O", "equation": "[C₂H₅O]* + Ru(tmm)(CO)₃ → [C₂H₅O]Ru(tmm)(CO)₂* + CO", "outcome": "DFT converged a saddle. On the way in between the inhibitors, the potential found no hump that lay above both its own top of the reaction and a level 1.1 eV under the gas.", "doubts": ["Some of these results are doubtful; see the notes after them."], "values": [{"quantity": "energy of the saddle, from the layer and the gas apart", "eV": {"r²SCAN+rVV10": 1.03, "HSE06-D3(BJ)": 0.96, "optB88-vdW": 0.77, "rev-vdW-DF2": 1.14, "ωB97M-V": 0.83}, "agreement": "The slab's 5 methods with dispersion agree on the sign, and span 0.37 eV, or 36% of r²SCAN+rVV10's value."}, {"quantity": "barrier, from the bound precursor to the saddle", "eV": {"r²SCAN+rVV10": 1.73, "HSE06-D3(BJ)": 1.73, "optB88-vdW": 1.62, "rev-vdW-DF2": 1.74, "ωB97M-V": 1.58}, "agreement": "The slab's 5 methods with dispersion span 0.16 eV, or 9% of r²SCAN+rVV10's value."}, {"quantity": "reaction energy with all the products on the surface, from the layer and the gas apart", "eV": {"r²SCAN+rVV10": 0.51, "HSE06-D3(BJ)": 0.36, "optB88-vdW": 0.26, "rev-vdW-DF2": 0.63, "ωB97M-V": 0.15}, "agreement": "The slab's 5 methods with dispersion agree on the sign, and span 0.48 eV, or 94% of r²SCAN+rVV10's value."}, {"quantity": "reaction energy with its last product in the gas, from the layer and the gas apart", "eV": {"r²SCAN+rVV10": 0.68, "HSE06-D3(BJ)": 0.56, "optB88-vdW": 0.5, "rev-vdW-DF2": 0.8, "ωB97M-V": 0.34}, "agreement": "The slab's 5 methods with dispersion agree on the sign, and span 0.46 eV, or 68% of r²SCAN+rVV10's value."}], "states": [{"state": "the reaction's top", "energy_eV": 1.03, "lengths_Å": {"Ru154–O116": 2.6, "Ru154–C165": 2.69}, "height_of_its_Ru_above_the_undisturbed_layer's_highest_heavy_atom_Å": -0.1, "bonded_neighbours_Å": {"O116": "C115 1.43, Ti66 1.83", "Ru154": "C169 1.87, C167 1.89, C156 2.07, C158 2.14, C157 2.26, C155 2.33", "C165": "O166 1.14"}, "bader_charges_e": {"O116": -1.14, "Ru154": 0.9, "C165": 1.15}, "gap_eV": {"r²SCAN+rVV10": 1.67, "HSE06-D3(BJ)": 2.59}, "dipole_e_Å": 0.85}, {"state": "the products on the surface", "energy_eV": 0.51, "lengths_Å": {"Ru154–O116": 2.2, "Ru154–C165": 4.39}, "height_of_its_Ru_above_the_undisturbed_layer's_highest_heavy_atom_Å": -0.3, "bonded_neighbours_Å": {"O116": "C115 1.44, Ti66 1.85, Ru154 2.20", "Ru154": "C169 1.88, C167 1.88, C156 2.06, C158 2.17, C157 2.25, C155 2.27, O116 2.20", "C165": "O166 1.13"}, "bader_charges_e": {"O116": -1.15, "Ru154": 0.92, "C165": 1.22}, "gap_eV": {"r²SCAN+rVV10": 1.83, "HSE06-D3(BJ)": 2.83}, "dipole_e_Å": 0.8}, {"state": "the surface without what leaves", "energy_eV": 0.68, "lengths_Å": {"Ru154–O116": 2.2}, "height_of_its_Ru_above_the_undisturbed_layer's_highest_heavy_atom_Å": -0.3, "bonded_neighbours_Å": {"O116": "C115 1.44, Ti66 1.86, Ru154 2.20", "Ru154": "C169 1.88, C167 1.89, C156 2.06, C158 2.17, C157 2.24, C155 2.27, O116 2.20"}, "bader_charges_e": {"O116": -1.15, "Ru154": 0.92}, "gap_eV": {"r²SCAN+rVV10": 1.81, "HSE06-D3(BJ)": 2.81}, "dipole_e_Å": 0.78}], "positions_Å": {"the reaction's top": "Ti66 5.19 7.64 16.22; C115 7.03 6.53 18.19; O116 5.70 6.77 17.74; Ru154 3.64 6.00 19.14; C155 2.54 4.16 18.24; C156 1.87 5.40 18.26; C157 2.33 6.41 17.35; C158 1.55 5.90 19.57; H159 2.30 3.41 18.99; H160 2.97 3.80 17.31; H161 1.87 7.39 17.40; H162 2.68 6.11 16.37; H163 1.07 6.87 19.65; H164 1.29 5.19 20.35; C165 5.34 3.98 18.59; O166 5.42 2.89 18.88; C167 4.15 5.33 20.83; O168 4.33 4.93 21.89; C169 3.84 7.80 19.63; O170 3.83 8.91 19.94"}, "notes_on_the_results": {"doubts": ["Its saddle wasn't followed down to the reactants and the products."]}}], "not_searched": ["The layer leaves no site for addition of the face's O–H to its tmm ligand and its Ru."], "rates": {"celsius": [150, 250, 350], "gas_pressure_Pa": 10, "log10_collisions_with_a_site_per_second": [4.2, 4.2, 4.1], "the_whole_molecule": {"vibrations": "estimated", "entropy_of_adsorption_J_per_mol_K_at_250_C_and_1_bar": -184, "desorption": {"log10_prefactor_per_second_at_250_C": 17.6, "arrhenius_activation_energy_eV_at_250_C": {"r²SCAN+rVV10": 0.59, "rev-vdW-DF2": 0.49, "optB88-vdW": 0.73, "HSE06-D3(BJ)": 0.65, "ωB97M-V": 0.63}, "log10_rate_constant_per_second": {"r²SCAN+rVV10": [10.5, 11.9, 12.8], "rev-vdW-DF2": [11.7, 12.9, "at once"], "optB88-vdW": [8.8, 10.5, 11.6], "HSE06-D3(BJ)": [9.8, 11.3, 12.3], "ωB97M-V": [10.0, 11.4, 12.4], "spread": [2.9, 2.4, null]}}, "log10_share_of_sites_taken_if_it_did_not_react": {"r²SCAN+rVV10": [-6.3, -7.7, -8.7], "rev-vdW-DF2": [-7.5, -8.7, -9.5], "optB88-vdW": [-4.6, -6.3, -7.5], "HSE06-D3(BJ)": [-5.5, -7.1, -8.1], "ωB97M-V": [-5.8, -7.3, -8.3], "spread": [2.9, 2.4, 2.0]}}, "reactions": [{"equation": "Ru(tmm)(CO)₃ → Ru(tmm)(CO)₂* + CO", "vibrations": "estimated", "over_its_transition_state_from_the_bound_molecule": {"log10_prefactor_per_second_at_250_C": 12.7, "log10_rate_constant_per_second": {"r²SCAN+rVV10": [-11.3, -6.7, -3.6], "rev-vdW-DF2": [-12.1, -7.4, -4.2], "optB88-vdW": [-10.6, -6.2, -3.1], "HSE06-D3(BJ)": [-11.7, -7.0, -3.8], "ωB97M-V": [-9.2, -5.0, -2.2], "spread": [2.9, 2.4, 2.0]}}, "log10_rate_per_site_per_second_if_it_were_the_only_reaction": {"r²SCAN+rVV10": [-17.6, -14.4, -12.2], "rev-vdW-DF2": [-19.7, -16.1, -13.6], "optB88-vdW": [-15.2, -12.5, -10.6], "HSE06-D3(BJ)": [-17.2, -14.1, -12.0], "ωB97M-V": [-15.0, -12.3, -10.4], "spread": [4.7, 3.8, 3.2]}}, {"equation": "[C₂H₅O]* + Ru(tmm)(CO)₃ → [C₂H₅O]Ru(tmm)(CO)₂* + CO, where the inhibitor's group is in square brackets", "vibrations": "estimated", "over_its_transition_state_from_the_bound_molecule": {"log10_prefactor_per_second_at_250_C": 13.1, "arrhenius_activation_energy_eV_at_250_C": {"r²SCAN+rVV10": 1.7, "rev-vdW-DF2": 1.71, "optB88-vdW": 1.59, "HSE06-D3(BJ)": 1.7, "ωB97M-V": 1.55}, "log10_rate_constant_per_second": {"r²SCAN+rVV10": [-7.1, -3.3, -0.6], "rev-vdW-DF2": [-7.3, -3.4, -0.8], "optB88-vdW": [-5.8, -2.2, 0.3], "HSE06-D3(BJ)": [-7.1, -3.3, -0.7], "ωB97M-V": [-5.3, -1.8, 0.6], "spread": [2.0, 1.6, 1.4]}}, "log10_reverse_rate_constant_per_second": {"r²SCAN+rVV10": [6.0, 7.2, 7.9], "rev-vdW-DF2": [6.1, 7.2, 8.0], "optB88-vdW": [6.2, 7.3, 8.0], "HSE06-D3(BJ)": [5.1, 6.4, 7.3], "ωB97M-V": [4.2, 5.7, 6.7], "spread": [2.0, 1.6, 1.3]}, "desorption_of_its_by_product": "at once", "log10_chance_that_a_colliding_molecule_reacts_before_it_leaves": {"r²SCAN+rVV10": [-17.7, -15.2, -13.4], "rev-vdW-DF2": [-19.1, -16.3, -14.4], "optB88-vdW": [-14.6, -12.7, -11.3], "HSE06-D3(BJ)": [-16.9, -14.6, -12.9], "ωB97M-V": [-15.3, -13.3, -11.8], "spread": [4.5, 3.6, 3.1]}, "log10_rate_per_site_per_second_if_it_were_the_only_reaction": {"r²SCAN+rVV10": [-13.5, -11.0, -9.3], "rev-vdW-DF2": [-14.8, -12.1, -10.2], "optB88-vdW": [-10.4, -8.5, -7.2], "HSE06-D3(BJ)": [-12.7, -10.4, -8.8], "ωB97M-V": [-11.1, -9.1, -7.7], "spread": [4.4, 3.6, 3.0]}}]}}, "on_the_layer_with_one_molecule_missing": {"the_layer_alone": {"room_above_the_roomiest_site_Å": 3.4, "gap_eV": {"r²SCAN+rVV10": 3.01, "HSE06-D3(BJ)": 4.18}, "band_edges_from_the_vacuum_eV": {"r²SCAN+rVV10": {"highest_filled": -6.4, "lowest_empty": -3.39}, "HSE06-D3(BJ)": {"highest_filled": -7.15, "lowest_empty": -2.97}}, "dipole_e_Å": 1.25}, "binding": {"value": {"quantity": "adsorption energy of the whole precursor, which is negative where it binds", "eV": {"r²SCAN+rVV10": -0.63, "HSE06-D3(BJ)": -0.75, "optB88-vdW": -0.81, "rev-vdW-DF2": -0.52, "ωB97M-V": -0.71}, "agreement": "The slab's 5 methods with dispersion agree on the sign, and span 0.29 eV, or 46% of r²SCAN+rVV10's value."}, "held_by": "no bond or hydrogen bond, going by distances", "shortest_distances_Å": {"its H to the face's O": 2.39}, "height_of_its_Ru_above_the_undisturbed_layer's_highest_heavy_atom_Å": 0.6, "bader_charge_of_the_bound_molecule_e": 0.0}, "reactions": [{"sort": "addition of the face's O–H to its tmm ligand and its Ru", "equation": "O–H* + Ru(tmm)(CO)₃ → O–Ru(CO)₃(tmm·H)*"}, {"sort": "loss of its CO to the gas", "equation": "Ru(tmm)(CO)₃ → Ru(tmm)(CO)₂* + CO", "outcome": "DFT converged a saddle. On the way in between the inhibitors, the potential found no hump that lay above both its own top of the reaction and a level 1.1 eV under the gas.", "doubts": ["Some of these results are doubtful; see the notes after them."], "values": [{"quantity": "energy of the saddle, from the layer and the gas apart", "eV": {"r²SCAN+rVV10": 1.11, "HSE06-D3(BJ)": 0.96, "optB88-vdW": 0.81, "rev-vdW-DF2": 1.22, "ωB97M-V": 0.82}, "agreement": "The slab's 5 methods with dispersion agree on the sign, and span 0.41 eV, or 37% of r²SCAN+rVV10's value."}, {"quantity": "barrier, from the bound precursor to the saddle", "eV": {"r²SCAN+rVV10": 1.74, "HSE06-D3(BJ)": 1.71, "optB88-vdW": 1.62, "rev-vdW-DF2": 1.75, "ωB97M-V": 1.53}, "agreement": "The slab's 5 methods with dispersion span 0.22 eV, or 13% of r²SCAN+rVV10's value."}, {"quantity": "that top less the same reaction's on the clean face, each from its own reactants apart, in its own cell and at its own best site, which needn't be the same one", "eV": {"r²SCAN+rVV10": 0.13, "HSE06-D3(BJ)": 0.16, "optB88-vdW": 0.09, "rev-vdW-DF2": 0.17}, "agreement": "The slab's 4 methods with dispersion agree on the sign, and span 0.08 eV, or 62% of r²SCAN+rVV10's value."}, {"quantity": "reaction energy with all the products on the surface, from the layer and the gas apart", "eV": {"r²SCAN+rVV10": 0.76, "HSE06-D3(BJ)": 0.67, "optB88-vdW": 0.51, "rev-vdW-DF2": 0.92, "ωB97M-V": 0.51}, "agreement": "The slab's 5 methods with dispersion agree on the sign, and span 0.41 eV, or 54% of r²SCAN+rVV10's value."}, {"quantity": "reaction energy with its last product in the gas, from the layer and the gas apart", "eV": {"r²SCAN+rVV10": 1.02, "HSE06-D3(BJ)": 0.94, "optB88-vdW": 0.83, "rev-vdW-DF2": 1.15, "ωB97M-V": 0.79}, "agreement": "The slab's 5 methods with dispersion agree on the sign, and span 0.36 eV, or 35% of r²SCAN+rVV10's value."}], "states": [{"state": "the reaction's top", "energy_eV": 1.11, "lengths_Å": {"Ru148–O84": 2.96, "Ru148–C161": 3.05}, "height_of_its_Ru_above_the_undisturbed_layer's_highest_heavy_atom_Å": -0.3, "bonded_neighbours_Å": {"O84": "Ti49 1.77, Ti80 1.92", "Ru148": "C159 1.87, C163 1.88, C150 2.07, C151 2.13, C149 2.27, C152 2.28", "C161": "O162 1.13"}, "bader_charges_e": {"O84": -1.1, "Ru148": 0.86, "C161": 1.21}, "gap_eV": {"r²SCAN+rVV10": 1.82, "HSE06-D3(BJ)": 2.72}, "dipole_e_Å": 0.96}, {"state": "the products on the surface", "energy_eV": 0.76, "lengths_Å": {"Ru148–O84": 2.28, "Ru148–C161": 4.38}, "height_of_its_Ru_above_the_undisturbed_layer's_highest_heavy_atom_Å": -0.7, "bonded_neighbours_Å": {"O84": "Ti49 1.83, Ti80 1.93, Ru148 2.28", "Ru148": "C159 1.87, C163 1.89, C150 2.07, C151 2.16, C149 2.25, C152 2.27, O84 2.28", "C161": "O162 1.13"}, "bader_charges_e": {"O84": -1.14, "Ru148": 0.89, "C161": 1.2}, "gap_eV": {"r²SCAN+rVV10": 1.93, "HSE06-D3(BJ)": 2.78}, "dipole_e_Å": 1.02}, {"state": "the surface without what leaves", "energy_eV": 1.02, "lengths_Å": {"Ru148–O84": 2.29}, "height_of_its_Ru_above_the_undisturbed_layer's_highest_heavy_atom_Å": -0.7, "bonded_neighbours_Å": {"O84": "Ti49 1.82, Ti80 1.93, Ru148 2.29", "Ru148": "C159 1.87, C163 1.88, C150 2.07, C151 2.16, C149 2.26, C152 2.28, O84 2.29"}, "bader_charges_e": {"O84": -1.13, "Ru148": 0.89}, "gap_eV": {"r²SCAN+rVV10": 1.91, "HSE06-D3(BJ)": 2.76}, "dipole_e_Å": 1.02}], "notes_on_the_results": {"doubts": ["Its saddle wasn't followed down to the reactants and the products."]}}, {"sort": "an attack at a lone pair of the inhibitor's O", "equation": "[C₂H₅O]* + Ru(tmm)(CO)₃ → [C₂H₅O]Ru(tmm)(CO)₂* + CO", "outcome": "DFT converged a saddle. On the way in between the inhibitors, the potential found no hump that lay above both its own top of the reaction and a level 1.1 eV under the gas.", "doubts": ["Some of these results are doubtful; see the notes after them."], "values": [{"quantity": "energy of the saddle, from the layer and the gas apart", "eV": {"r²SCAN+rVV10": 1.06, "HSE06-D3(BJ)": 1.05, "optB88-vdW": 0.82, "rev-vdW-DF2": 1.2, "ωB97M-V": 0.9}, "agreement": "The slab's 5 methods with dispersion agree on the sign, and span 0.38 eV, or 36% of r²SCAN+rVV10's value."}, {"quantity": "barrier, from the bound precursor to the saddle", "eV": {"r²SCAN+rVV10": 1.69, "HSE06-D3(BJ)": 1.8, "optB88-vdW": 1.63, "rev-vdW-DF2": 1.72, "ωB97M-V": 1.61}, "agreement": "The slab's 5 methods with dispersion span 0.19 eV, or 11% of r²SCAN+rVV10's value."}, {"quantity": "reaction energy with all the products on the surface, from the layer and the gas apart", "eV": {"r²SCAN+rVV10": 0.32, "HSE06-D3(BJ)": 0.29, "optB88-vdW": 0.13, "rev-vdW-DF2": 0.55, "ωB97M-V": 0.04}, "agreement": "The slab's 5 methods with dispersion agree on the sign, and span 0.51 eV, or 159% of r²SCAN+rVV10's value."}, {"quantity": "reaction energy with its last product in the gas, from the layer and the gas apart", "eV": {"r²SCAN+rVV10": 0.57, "HSE06-D3(BJ)": 0.51, "optB88-vdW": 0.39, "rev-vdW-DF2": 0.69, "ωB97M-V": 0.31}, "agreement": "The slab's 5 methods with dispersion agree on the sign, and span 0.38 eV, or 67% of r²SCAN+rVV10's value."}], "states": [{"state": "the reaction's top", "energy_eV": 1.06, "lengths_Å": {"Ru148–O118": 2.66, "Ru148–C159": 2.77}, "height_of_its_Ru_above_the_undisturbed_layer's_highest_heavy_atom_Å": 0.0, "bonded_neighbours_Å": {"O118": "C117 1.42, Ti66 1.84", "Ru148": "C163 1.86, C161 1.87, C150 2.08, C152 2.13, C149 2.25, C151 2.35", "C159": "O160 1.13"}, "bader_charges_e": {"O118": -1.15, "Ru148": 0.9, "C159": 1.15}, "gap_eV": {"r²SCAN+rVV10": 2.05, "HSE06-D3(BJ)": 2.94}, "dipole_e_Å": 1.39}, {"state": "the products on the surface", "energy_eV": 0.32, "lengths_Å": {"Ru148–O118": 2.21, "Ru148–C159": 5.34}, "height_of_its_Ru_above_the_undisturbed_layer's_highest_heavy_atom_Å": -0.3, "bonded_neighbours_Å": {"O118": "C117 1.43, Ti66 1.87, Ru148 2.21", "Ru148": "C163 1.86, C161 1.89, C150 2.07, C152 2.17, C151 2.25, C149 2.26, O118 2.21", "C159": "O160 1.13"}, "bader_charges_e": {"O118": -1.16, "Ru148": 0.92, "C159": 1.2}, "gap_eV": {"r²SCAN+rVV10": 2.21, "HSE06-D3(BJ)": 3.18}, "dipole_e_Å": 1.26}, {"state": "the surface without what leaves", "energy_eV": 0.57, "lengths_Å": {"Ru148–O118": 2.22}, "height_of_its_Ru_above_the_undisturbed_layer's_highest_heavy_atom_Å": -0.4, "bonded_neighbours_Å": {"O118": "C117 1.43, Ti66 1.86, Ru148 2.22", "Ru148": "C163 1.86, C161 1.89, C150 2.07, C152 2.16, C149 2.26, C151 2.26, O118 2.22"}, "bader_charges_e": {"O118": -1.16, "Ru148": 0.92}, "gap_eV": {"r²SCAN+rVV10": 2.2, "HSE06-D3(BJ)": 3.17}, "dipole_e_Å": 1.25}], "notes_on_the_results": {"doubts": ["Its saddle wasn't followed down to the reactants and the products."]}}], "rates": {"celsius": [150, 250, 350], "gas_pressure_Pa": 10, "log10_collisions_with_a_site_per_second": [4.2, 4.2, 4.1], "the_whole_molecule": {"vibrations": "estimated", "entropy_of_adsorption_J_per_mol_K_at_250_C_and_1_bar": -184, "desorption": {"log10_prefactor_per_second_at_250_C": 17.6, "arrhenius_activation_energy_eV_at_250_C": {"r²SCAN+rVV10": 0.52, "optB88-vdW": 0.69, "HSE06-D3(BJ)": 0.63, "ωB97M-V": 0.59}, "log10_rate_constant_per_second": {"r²SCAN+rVV10": [11.4, 12.6, "at once"], "rev-vdW-DF2": [12.7, "at once", "at once"], "optB88-vdW": [9.3, 10.9, 11.9], "HSE06-D3(BJ)": [10.0, 11.4, 12.4], "ωB97M-V": [10.5, 11.8, 12.7], "spread": [3.4, null, null]}}, "log10_share_of_sites_taken_if_it_did_not_react": {"r²SCAN+rVV10": [-7.2, -8.4, -9.2], "rev-vdW-DF2": [-8.5, -9.5, -10.1], "optB88-vdW": [-5.0, -6.7, -7.8], "HSE06-D3(BJ)": [-5.8, -7.3, -8.3], "ωB97M-V": [-6.2, -7.7, -8.6], "spread": [3.5, 2.8, 2.3]}}, "reactions": [{"equation": "O–H* + Ru(tmm)(CO)₃ → O–Ru(CO)₃(tmm·H)*"}, {"equation": "Ru(tmm)(CO)₃ → Ru(tmm)(CO)₂* + CO", "vibrations": "estimated", "over_its_transition_state_from_the_bound_molecule": {"log10_prefactor_per_second_at_250_C": 13.3, "log10_rate_constant_per_second": {"r²SCAN+rVV10": [-7.0, -3.1, -0.5], "rev-vdW-DF2": [-7.1, -3.2, -0.6], "optB88-vdW": [-5.6, -2.0, 0.4], "HSE06-D3(BJ)": [-6.7, -2.9, -0.3], "ωB97M-V": [-4.5, -1.1, 1.2], "spread": [2.6, 2.1, 1.8]}}, "log10_rate_per_site_per_second_if_it_were_the_only_reaction": {"r²SCAN+rVV10": [-14.2, -11.5, -9.7], "rev-vdW-DF2": [-15.6, -12.7, -10.7], "optB88-vdW": [-10.7, -8.7, -7.3], "HSE06-D3(BJ)": [-12.5, -10.2, -8.6], "ωB97M-V": [-10.8, -8.8, -7.4], "spread": [4.9, 4.0, 3.4]}}, {"equation": "[C₂H₅O]* + Ru(tmm)(CO)₃ → [C₂H₅O]Ru(tmm)(CO)₂* + CO, where the inhibitor's group is in square brackets", "vibrations": "estimated", "over_its_transition_state_from_the_bound_molecule": {"log10_prefactor_per_second_at_250_C": 13.0, "arrhenius_activation_energy_eV_at_250_C": {"r²SCAN+rVV10": 1.66, "rev-vdW-DF2": 1.7, "optB88-vdW": 1.61, "HSE06-D3(BJ)": 1.78, "ωB97M-V": 1.59}, "log10_rate_constant_per_second": {"r²SCAN+rVV10": [-6.8, -3.0, -0.4], "rev-vdW-DF2": [-7.2, -3.3, -0.7], "optB88-vdW": [-6.1, -2.5, 0.0], "HSE06-D3(BJ)": [-8.1, -4.1, -1.4], "ωB97M-V": [-5.9, -2.3, 0.2], "spread": [2.2, 1.8, 1.6]}}, "log10_reverse_rate_constant_per_second": {"r²SCAN+rVV10": [4.0, 5.6, 6.8], "rev-vdW-DF2": [5.0, 6.4, 7.4], "optB88-vdW": [4.5, 6.0, 7.1], "HSE06-D3(BJ)": [3.7, 5.4, 6.6], "ωB97M-V": [2.5, 4.4, 5.8], "spread": [2.5, 2.0, 1.6]}, "desorption_of_its_by_product": "at once", "log10_chance_that_a_colliding_molecule_reacts_before_it_leaves": {"r²SCAN+rVV10": [-18.2, -15.6, -13.8], "rev-vdW-DF2": [-19.9, -17.0, -15.0], "optB88-vdW": [-15.4, -13.3, -11.9], "HSE06-D3(BJ)": [-18.1, -15.6, -13.8], "ωB97M-V": [-16.3, -14.1, -12.6], "spread": [4.5, 3.7, 3.1]}, "log10_rate_per_site_per_second_if_it_were_the_only_reaction": {"r²SCAN+rVV10": [-13.9, -11.4, -9.7], "rev-vdW-DF2": [-15.6, -12.8, -10.8], "optB88-vdW": [-11.2, -9.2, -7.8], "HSE06-D3(BJ)": [-13.9, -11.4, -9.6], "ωB97M-V": [-12.1, -9.9, -8.4], "spread": [4.4, 3.6, 3.0]}}]}}, "notes_on_the_results": {"doubts": ["This is one patch of 1.5 nm² of one glass, whose sites differ from each other and from other patches'. It has a hollow about 5 Å deep. In r²SCAN+rVV10 its three water molecules gain 1.35, 1.05 and 0.44 eV in turn, so the last is too weakly bound to stay even in moist air, and the second would probably desorb in a hot, dry reactor."]}, "run_times": ["annealing of the layer with the learned potential PET-MAD and D3(BJ), 2 runs (147 to 153 atoms): 309 to 655 s each on 16 vCPUs (Intel Xeon).", "search for the precursor's poses on the layer with the learned potential PET-MAD and D3(BJ), 2 runs (164 to 170 atoms): 786 to 838 s each on 16 vCPUs (AMD EPYC, Intel Xeon).", "search for the precursor's reaction in the layer with the learned potential PET-MAD and D3(BJ), 5 runs (164 to 170 atoms): 2,459 to 4,998 s each on 16 vCPUs (AMD EPYC, Intel Xeon).", "r²SCAN+rVV10 relaxation of a molecule in the DFT code, with the learned potential PET-MAD choosing the steps, 2 runs (2 to 17 atoms): 14 to 42 s each on 8 vCPUs (AMD EPYC).", "r²SCAN+rVV10 single point of a molecule in the DFT code, with a search for lower electronic states, 2 runs (2 to 17 atoms): 18 to 45 s each on 8 vCPUs (AMD EPYC).", "r²SCAN+rVV10 relaxation, with the learned potential PET-MAD choosing the steps, 27 runs (147 to 170 atoms): 34 to 215 s each on 16 vCPUs (AMD EPYC, Intel Xeon).", "anneals by molecular dynamics, and relaxations with a learned potential, and not DFT, 8 runs (164 to 170 atoms): 40 to 160 s each on one shared H100.", "r²SCAN+rVV10 single point, with a search for lower electronic states, 20 runs (147 to 170 atoms): 134 to 955 s each on 16 vCPUs (AMD EPYC, Intel Xeon).", "r²SCAN+rVV10 search for a saddle in the DFT code, with the learned potential PET-MAD choosing the steps, 10 runs (164 to 170 atoms): 146 to 1,156 s each on 16 vCPUs (AMD EPYC, Intel Xeon).", "rev-vdW-DF2 single point, with a search for lower electronic states, 4 runs (147 to 170 atoms): 52 to 281 s each on 16 vCPUs (AMD EPYC).", "optB88-vdW single point, with a search for lower electronic states, 4 runs (147 to 170 atoms): 71 to 191 s each on 16 vCPUs (AMD EPYC, Intel Xeon).", "HSE06-D3(BJ) single point, with a search for lower electronic states, 4 runs (147 to 170 atoms): 398 to 1,216 s each on 16 vCPUs (AMD EPYC, Intel Xeon).", "ωB97M-V single point, with a search for lower electronic states, 4 runs (147 to 170 atoms): 1,367 to 1,980 s each on 16 vCPUs (AMD EPYC).", "rev-vdW-DF2 single point of a molecule in the DFT code, with a search for lower electronic states, 2 runs (2 to 17 atoms): 12 to 36 s each on 8 vCPUs (AMD EPYC).", "optB88-vdW single point of a molecule in the DFT code, with a search for lower electronic states, 2 runs (2 to 17 atoms): 10 to 38 s each on 8 vCPUs (AMD EPYC).", "HSE06-D3(BJ) single point of a molecule in the DFT code, with a search for lower electronic states (17 atoms): 16 s on one H200.", "ωB97M-V single point of a molecule in the DFT code, with a search for lower electronic states (17 atoms): 24 s on one H200.", "HSE06-D3(BJ) single point of a molecule in the DFT code, with a search for lower electronic states (2 atoms): 11 s on 8 vCPUs (AMD EPYC).", "ωB97M-V single point of a molecule in the DFT code, with a search for lower electronic states (2 atoms): 28 s on 8 vCPUs (AMD EPYC).", "rev-vdW-DF2 single points on 7 structures in the DFT code, with a search for lower electronic states (170 atoms): 412 s on 16 vCPUs (AMD EPYC).", "optB88-vdW single points on 7 structures in the DFT code, with a search for lower electronic states (170 atoms): 554 s on 16 vCPUs (AMD EPYC).", "HSE06-D3(BJ) single points on 7 structures in the DFT code, with a search for lower electronic states (170 atoms): 5,473 s on 16 vCPUs (Intel Xeon).", "a run of the DFT code that needed more memory, 2 runs (164 to 170 atoms): 7,758 to 9,053 s each on 16 vCPUs (AMD EPYC).", "ωB97M-V single points on 7 structures in the DFT code, with a search for lower electronic states (170 atoms): 14,600 s on 32 vCPUs (Intel Xeon).", "rev-vdW-DF2 single points on 9 structures in the DFT code, with a search for lower electronic states (164 atoms): 1,724 s on 16 vCPUs (Intel Xeon).", "optB88-vdW single points on 9 structures in the DFT code, with a search for lower electronic states (164 atoms): 1,030 s on 16 vCPUs (Intel Xeon).", "HSE06-D3(BJ) single points on 9 structures in the DFT code, with a search for lower electronic states (164 atoms): 4,325 s on 16 vCPUs (AMD EPYC).", "ωB97M-V single points on 9 structures in the DFT code, with a search for lower electronic states (164 atoms): 9,216 s on 32 vCPUs (AMD EPYC).", "r²SCAN+rVV10 force constants by finite differences in the DFT code, 3 runs (147 to 164 atoms): 509 to 2,815 s each on 16 vCPUs (Intel Xeon).", "r²SCAN+rVV10 force constants by finite differences in the DFT code (17 atoms): 810 s on 8 vCPUs (AMD EPYC)."]}